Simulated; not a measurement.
{"material": "amorphous Zn₆₀In₄₀ oxide", "family": "amorphous oxide semiconductors", "design": {"base": "In", "second": "Zn", "second_percent": 60, "third": null, "third_percent": 0, "fourth": null, "fourth_percent": 0}, "nominal_atomic_percent": {"In": 18.18, "O": 54.55, "Zn": 27.27}, "method": "One cell of this glass, which learned potentials quenched from the melt and DFT then relaxed. One cell's values scatter about the glass's. Springs kept the hot anions from pairing. So fast a quench leaves more disorder than a real glass has, and the composition may really crystallise or unmix. VASP then calculated the cells in r²SCAN+rVV10 at one k-point, without spin. A cell counts as relaxed if no force is over 0.15 eV/Å. A learned potential proposes how the ions follow a strain or a field, and directions in which it slides are pinned. That can leave one cell's modulus a fifth too high. The moduli are Voigt's averages, an upper bound. Neighbours are counted within 1.32 times the cation's usual distance to its three nearest anions, and their means are over the cations. The mean bond length averages each kind of bond's median. The formation energy is from the elements' crystals and molecules, whose runs had their own cutoff and k-meshes, with no correction. The electrons' responses are plain r²SCAN's. ε∞ is from our DFT code, by perturbation theory on a 3×3×3 mesh, with the cells as VASP had relaxed them. The ions' part of κ is VASP's, with Born charges from a finite field at one k-point. The spectrum is VASP's, of independent electrons on a 3×3×3 mesh, with the empty bands raised by HSE06's shift. Tauc's line is fitted where α is 30,000 to 200,000 per cm, and no gap is given where it ends well below the cells' lowest transitions. The index is at 633 nm, from our DFT code's ε∞, with that spectrum's dispersion.", "check_against_measurements": {"summary": "Against measurements on dense films and bulk glasses of oxides and oxynitrides, this method's mean error, and its root-mean-square error in a change, were: density 1% low and 5% (45 cases); Young's modulus 18% low and 21% (29 cases); index 1% high and 3% (34 cases); dielectric constant κ 3% low and 37% (76 cases); Tauc gap 13% low and 23% (31 cases, and 1 with no value). Over amorphous materials of all sorts, they were 1% high and 2% for 50 bond lengths, and 1% high and 13% for 53 coordination numbers. No formation energy or thermal conductivity was compared. Those cases had ε∞ from VASP's finite field at one k-point, so the index and κ with our DFT code's ε∞ haven't been compared with measurements.", "properties": {"density": {"bar": "met", "least_change_taken_as_resolved": "12%"}, "Young's modulus": {"bar": "missed, with an error in a change of 21% (23% among films), against a bar of 11% and 64% for predicting no change", "least_change_taken_as_resolved": "26%"}, "refractive index": {"bar": "missed, with an error in a change of 4.1% among films, against a bar of 3.5% and 19% for predicting no change", "least_change_taken_as_resolved": "7%"}, "dielectric constant κ": {"bar": "missed, with an error in a change of 37% (45% among films), against a bar of 15% and 90% for predicting no change", "least_change_taken_as_resolved": "57%"}, "mean bond length": {"bar": "missed, with an error in a change of 2.7% among films, against a bar of 2% and 22% for predicting no change", "least_change_taken_as_resolved": "4%"}, "mean coordination number": {"bar": "missed, with an error in a change of 13% (15% among films), against a bar of 10% and 69% for predicting no change", "least_change_taken_as_resolved": "17%"}}}, "atoms_in_the_cell": {"In": 18, "O": 54, "Zn": 27}, "density_g_per_cm3": 6.273, "youngs_modulus_gpa": 107.508, "mean_coordination": 4.689, "mean_bond_length_angstrom": 2.072, "formation_energy_ev_per_atom": -1.669, "static_dielectric_constant": 13.876, "refractive_index": 2.218, "bulk_modulus_gpa": 119.77, "shear_modulus_gpa": 39.806, "electronic_dielectric_constant": 4.516, "hse06_gap_between_levels_at_gamma_ev": 2.259, "failures": [], "structure_from_the_learned_potential": {"cubic_cell_side_angstrom": 10.772, "positions_angstrom": {"In": [[0.467, 7.386, 8.502], [8.168, 6.457, 8.355], [1.409, 1.062, 6.172], [5.943, 8.038, 6.13], [4.869, 7.999, 9.384], [0.088, 4.118, 8.819], [4.564, 6.026, 1.27], [3.137, 6.194, 3.92], [2.106, 10.03, 8.883], [3.984, 1.159, 4.148], [10.454, 9.935, 0.437], [8.809, 4.418, 2.722], [7.016, 2.085, 5.443], [4.827, 8.701, 3.023], [4.946, 0.543, 7.563], [10.537, 7.859, 3.166], [9.987, 0.982, 8.551], [7.387, 9.16, 0.447]], "O": [[6.045, 1.743, 8.793], [8.419, 1.973, 7.005], [7.839, 3.904, 4.497], [10.682, 1.828, 4.734], [1.496, 5.616, 8.079], [5.447, 0.666, 5.556], [9.833, 0.703, 1.656], [5.3, 2.507, 3.121], [7.75, 9.436, 6.387], [2.926, 0.707, 7.641], [4.873, 6.742, 7.689], [2.269, 10.509, 4.722], [5.883, 7.845, 1.3], [2.161, 8.321, 7.437], [0.997, 9.208, 1.982], [8.785, 10.288, 9.604], [3.788, 1.832, 0.157], [7.805, 0.923, 3.866], [3.783, 9.621, 10.124], [7.944, 5.736, 1.264], [0.192, 10.401, 7.256], [9.868, 5.941, 9.528], [0.95, 8.599, 10.06], [2.749, 5.271, 5.717], [4.02, 10.514, 2.556], [3.414, 6.665, 10.35], [10.636, 3.594, 2.215], [2.626, 2.502, 5.068], [7.816, 3.021, 1.394], [0.44, 2.481, 7.533], [2.146, 1.72, 2.252], [4.078, 7.971, 4.997], [1.524, 3.866, 10.42], [0.478, 6.529, 1.52], [6.638, 8.389, 4.022], [5.538, 9.374, 7.826], [9.998, 4.831, 6.442], [7.084, 7.94, 9.468], [3.997, 3.999, 8.236], [0.832, 0.608, 10.032], [7.127, 4.662, 8.94], [9.137, 8.42, 1.242], [9.387, 2.747, 9.662], [2.954, 4.676, 2.35], [5.417, 5.846, 3.26], [9.761, 9.496, 4.305], [5.11, 4.228, 0.372], [8.985, 6.4, 3.683], [5.519, 3.628, 5.953], [9.661, 7.565, 7.249], [3.284, 7.477, 2.27], [1.204, 7.21, 4.653], [7.119, 6.277, 6.523], [6.41, 0.042, 1.067]], "Zn": [[7.175, 6.903, 2.761], [1.235, 4.768, 1.398], [9.569, 2.346, 0.795], [3.532, 3.573, 6.386], [4.54, 0.112, 0.609], [9.744, 9.219, 6.258], [4.735, 2.881, 9.643], [7.04, 4.385, 0.167], [3.994, 3.055, 1.732], [7.556, 9.597, 8.27], [1.983, 10.595, 2.718], [7.64, 2.795, 8.61], [7.735, 9.873, 4.465], [9.782, 0.581, 3.544], [9.858, 2.956, 6.07], [8.537, 5.657, 5.42], [2.281, 8.756, 5.498], [0.796, 5.718, 5.898], [1.841, 1.95, 0.249], [6.882, 1.515, 2.202], [2.895, 5.005, 9.469], [5.721, 4.927, 7.481], [1.962, 7.774, 0.833], [3.088, 6.589, 7.135], [5.815, 4.214, 4.096], [9.549, 6.598, 0.563], [1.146, 2.728, 3.513]]}}, "structure_relaxed_by_dft": {"cubic_cell_side_angstrom": 10.752, "positions_angstrom": {"In": [[0.47, 7.369, 8.483], [8.154, 6.448, 8.334], [1.405, 1.064, 6.156], [5.927, 8.026, 6.128], [4.855, 7.984, 9.386], [0.077, 4.117, 8.782], [4.554, 6.009, 1.267], [3.125, 6.18, 3.915], [2.091, 10.011, 8.864], [3.984, 1.156, 4.135], [10.43, 9.918, 0.44], [8.794, 4.413, 2.723], [7.008, 2.073, 5.436], [4.82, 8.683, 3.01], [4.931, 0.554, 7.546], [10.521, 7.844, 3.155], [9.963, 0.981, 8.531], [7.374, 9.144, 0.436]], "O": [[6.05, 1.71, 8.803], [8.407, 1.943, 7.0], [7.838, 3.887, 4.501], [10.671, 1.826, 4.722], [1.494, 5.602, 8.057], [5.438, 0.653, 5.544], [9.802, 0.703, 1.65], [5.295, 2.498, 3.106], [7.719, 9.407, 6.372], [2.913, 0.714, 7.632], [4.868, 6.73, 7.692], [2.27, 10.492, 4.717], [5.856, 7.834, 1.265], [2.166, 8.307, 7.432], [0.994, 9.195, 1.977], [8.769, 10.264, 9.593], [3.769, 1.827, 0.134], [7.79, 0.92, 3.856], [3.733, 9.575, 10.139], [7.929, 5.734, 1.267], [0.194, 10.373, 7.247], [9.849, 5.933, 9.508], [0.928, 8.585, 10.039], [2.736, 5.252, 5.702], [4.018, 10.494, 2.552], [3.402, 6.644, 10.328], [10.625, 3.594, 2.223], [2.627, 2.496, 5.048], [7.814, 3.025, 1.392], [0.443, 2.473, 7.513], [2.159, 1.725, 2.248], [4.075, 7.949, 4.994], [1.504, 3.861, 10.392], [0.484, 6.532, 1.519], [6.627, 8.366, 4.007], [5.506, 9.364, 7.831], [9.967, 4.817, 6.466], [7.074, 7.92, 9.445], [3.991, 3.983, 8.216], [0.82, 0.608, 10.012], [7.123, 4.653, 8.917], [9.111, 8.408, 1.264], [9.377, 2.75, 9.643], [2.944, 4.66, 2.351], [5.412, 5.838, 3.253], [9.743, 9.473, 4.289], [5.107, 4.22, 0.372], [8.99, 6.382, 3.686], [5.515, 3.603, 5.942], [9.645, 7.537, 7.224], [3.277, 7.461, 2.268], [1.197, 7.194, 4.646], [7.095, 6.266, 6.51], [6.396, 0.047, 1.048]], "Zn": [[7.178, 6.897, 2.753], [1.231, 4.772, 1.385], [9.572, 2.354, 0.794], [3.525, 3.561, 6.372], [4.517, 0.115, 0.607], [9.726, 9.193, 6.238], [4.747, 2.88, 9.626], [7.041, 4.381, 0.16], [3.968, 3.036, 1.725], [7.526, 9.602, 8.255], [1.977, 10.58, 2.715], [7.629, 2.781, 8.606], [7.723, 9.85, 4.448], [9.77, 0.585, 3.538], [9.831, 2.95, 6.045], [8.514, 5.651, 5.417], [2.283, 8.741, 5.494], [0.78, 5.719, 5.901], [1.826, 1.953, 0.243], [6.877, 1.515, 2.18], [2.89, 4.981, 9.45], [5.71, 4.918, 7.46], [1.982, 7.779, 0.813], [3.09, 6.57, 7.121], [5.802, 4.201, 4.085], [9.535, 6.591, 0.556], [1.168, 2.753, 3.514]]}}, "run_times": ["melt and quench on the learned potential PET-MAD-S 1.6, 6 runs (99 atoms): 2,056 to 3,878 s each on 16 vCPUs (AMD EPYC, Intel Xeon).", "r²SCAN response to a field in our DFT code, 4 runs (99 atoms): 30 to 32 s each on one H100."]}